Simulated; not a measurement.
{"formula": "HgCdS2", "space_group": "Pna2_1", "property": "electric field gradients and quadrupole couplings", "method": {"name": "r²SCAN+rVV10", "program": "dft", "known_error": "These runs use's own PAW data, which differ from the ground state's."}, "notes": ["The gradients are for atoms at rest. Vzz is the tensor's principal value of largest size. A coupling is the size of eQVzz/h, for the isotope's tabulated quadrupole moment Q (Stone, IAEA, INDC(NDS)-0833, 2021). A site's number counts its element's sites in the structure's order.", "Spin–orbit coupling is left out, which can move the gradients at and beside Hg. In our tests it moved some heavy elements' by next to nothing, and Bi's in Bi₂Se₃ by over half.", "We haven't compared a gradient at Hg with measurement, so the known error doesn't cover it.", "The remaining notes are on the crystal's structure and ground state.", "Without spin–orbit coupling, a narrow gap in r²SCAN+rVV10 of a compound of Sb, Te, Hg or Tl can be too wide as well as too narrow."], "caution": "Some of these results are doubtful; see the notes after them.", "values": {"sites": {"Hg": {"Vzz_1e21_V_per_m2": -0.63, "asymmetry": 0.71, "Vzz_axis": "at 22° to its shortest bond (to S)", "isotope": "201Hg", "quadrupole_coupling_size_MHz": 5.92, "highest_NQR_line_MHz": 3.2}, "Cd": {"Vzz_1e21_V_per_m2": -0.34, "asymmetry": 0.91}, "S1": {"Vzz_1e21_V_per_m2": -2.56, "asymmetry": 0.94, "isotope": "33S", "quadrupole_coupling_size_MHz": 4.3, "highest_NQR_line_MHz": 2.44}, "S2": {"Vzz_1e21_V_per_m2": -2.61, "asymmetry": 0.99, "isotope": "33S", "quadrupole_coupling_size_MHz": 4.38, "highest_NQR_line_MHz": 2.52}}}, "structure": {"cell": {"a": 7.2, "b": 8.304, "c": 6.777}, "sites": [["Hg", "4a", 0.0834, 0.1245, 0], ["Cd", "4a", 0.0838, 0.6245, 0.0002], ["S", "4a", 0.0821, 0.6237, 0.6261], ["S", "4a", 0.0844, 0.1269, 0.6224]], "relaxed_in": "r²SCAN+rVV10", "starting_structure": "a calculated one from the Alexandria database"}, "ground_state": {"method": "r²SCAN+rVV10", "program": "dft", "energy_above_hull_meV_per_atom": 25, "magnetic_order": "none"}, "notes_on_the_results": {"notes": ["Where the asymmetry is near 1, Vzz's sign and axis say little."]}, "run_times": {"this_property": ["r²SCAN+rVV10 single point with electric field gradients (16 atoms, 96 k-points): 39 s on 4 vCPUs (Intel Xeon)."]}}